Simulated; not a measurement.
{"formula": "Mg2CuSi", "space_group": "Amm2", "property": "optical response and colour of a metal", "method": {"name": "r²SCAN", "program": "dft", "known_error": "In our tests on 21 metals, its reflectance near 633 nm missed the measured one by 4 percentage points in the median, but by 19 to 28 in copper, TiN and AuAl₂, and in an earlier test by 38 in VN."}, "notes": ["The spectrum is that of independent particles, without local fields or spin–orbit coupling. The free electrons' damping isn't calculated, but taken as 0.1 eV. The transitions between bands are smeared by 0.1 eV, and their lifetimes, which would smooth peaks and dips, are left out.", "A reflectance is a flat surface's at normal incidence, and the colour is that of its mirror reflection in daylight. They and ε are means over polarisations. The film is free-standing and has that mean ε, and the sunlight is AM1.5G. The sphere is far smaller than the wavelength, and a value for a range is a mean over photon energy.", "r²SCAN puts the filled d bands of Cu too high, so any transitions from them begin too low, in a true metal by some tenths of an eV.", "The lowest plasmon is taken as the first energy at which ε₁ rises through zero with an ε₂ under 2, or under 5 if that zero is sharp. The strongest peak of energy loss can lie far higher. Over 8 eV ε₁ often grazes zero, so the plasmon can be many eV wide, and another zero could have counted. Its energy hasn't been tested against measurement."], "values": {"unscreened_plasma_energy_of_free_electrons_eV": 6.42, "least_unscreened_plasma_energy_over_polarisations_eV": 4.89, "polarisation_of_plasmon_and_onset": "along b", "lowest_plasmon_eV": 13.96, "interband_onset_eV": null, "reflectance_percent": {"450 nm": 67, "550 nm": 64, "633 nm": 59, "650 nm": 58}, "permittivity_at_633_nm": {"ε1": 7.3, "ε2": 16}, "interband_ε2": {"0.5 eV": 31, "0.75 eV": 24, "1 eV": 14, "1.25 eV": 12, "1.5 eV": 15, "2 eV": 17, "3 eV": 15, "5 eV": 4.7}, "colour_CIELAB": {"L*": 84, "a*": -2, "b*": -4, "C*": 4}, "sunlight_absorbed_by_an_opaque_piece_percent": 35, "daylight_through_a_10_nm_film_percent": 16, "width_of_hyperbolic_range_eV": 0.42, "absorption_of_a_small_sphere_in_water_um2_per_um3": {"400 to 700 nm": 10, "700 to 1350 nm": 5.8}, "mean_interband_ε2_from_800_to_2500_nm": 18}, "structure": {"cell": {"a": 4.06, "b": 3.341, "c": 9.934}, "sites": [["Mg", "2a", 0, 0, 0], ["Mg", "2b", 0.5, 0, 0.3167], ["Cu", "2a", 0, 0, 0.7209], ["Si", "2b", 0.5, 0, 0.5957]], "relaxed_in": "r²SCAN", "starting_structure": "a calculated one from the Alexandria database"}, "ground_state": {"method": "r²SCAN", "program": "dft", "energy_above_hull_meV_per_atom": 143, "magnetic_order": "none"}, "notes_on_the_results": {"notes": ["The free electrons' plasma energy is 6.42 eV (5.6 along a, 8.3 along b and 4.9 along c). The plasmon is given for light polarised along b, where the crystal conducts best. With the transitions between bands, the lowest plasmon lies at 13.96 eV, where that polarisation's ε₁ rises through zero and ε₂, with the free electrons' part, is 0.39.", "Up to 8 eV, the mean ε₂ of the transitions between bands has a local peak of 32 at 2.3 eV. For light polarised along b, the ε₂ of the transitions between bands is already over 1 at 0.3 eV, the lowest energy that is looked at, so no onset is given. A clear window, in which it stays under 1 just above the plasmon, is looked for only where the plasmon lies under 5 eV.", "At 633 nm, by axis, ε is 13 + 20i along a, −19 + 12i along b and 28 + 16i along c. Depending on the polarisation, it reflects 48% along a, 79% along b and 50% along c, a contrast of 31 points.", "Between 0.5 and 5 eV, a small sphere of it in water absorbs with its most prominent peak at 1.26 eV, where its cross-section for each volume is 8.4 μm² per μm³ and ε is −2.7 + 11i for the polarisation that absorbs most. By 5 eV that cross-section has risen further, to 94. The sphere's plasmon needs ε₁ near −3.5 and a small ε₂.", "From 1.66 eV to 2.08 eV the crystal is hyperbolic: ε₁ is negative for one polarisation and positive for another, and in both larger in size than ε₂. The loss matters least at 1.92 eV, where ε is 11 + 19i along a, −21 + 13i along b and 25 + 13i along c. Its lower end is set by the negative ε₁, and just beyond it ε is −25 + 25i along b. Its upper end is set by the positive ε₁, and just beyond it ε is 32 + 33i along c."]}, "run_times": {"this_property": ["r²SCAN single point with independent-particle optics (4 atoms, 864 k-points, 432-point k-mesh for the optics, 44 bands, k·p interpolation between the k-points): 41 s on 4 vCPUs (Intel Xeon)."]}}